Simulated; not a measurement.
{"formula": "La4AuGe3", "space_group": "Pmm2", "property": "Bader charges", "method": {"name": "r²SCAN, with Bader's analysis of the density", "program": "our DFT code", "known_error": "In our tests on over 100 crystals, our DFT code's and VASP's mean charges of an element differed by 0.01 e in the median, and by about 0.3 e at most, in perchlorates, where our DFT code's match a calculation with all the electrons."}, "notes": ["Sites are numbered by element in the order of the structure's list, and are given only where an element's atoms differ by 0.05 e or more.", "A Bader charge is not an oxidation state: in a salt it's usually smaller, and in an alloy it also counts how the atoms share the space.", "Our own script averages the atoms' charges, and gives any maximum of the density on a bond between two like atoms of a non-metal or metalloid to those atoms.", "Electrons between the atoms, as in an electride, count as an atom's unless the density has a maximum there.", "The values leave out spin–orbit coupling.", "The remaining notes are on the crystal's structure and ground state.", "r²SCAN can give a metal moments that are too large, or that the real one lacks, and can choose the wrong order."], "caution": "The crystal's structure or ground state is in some doubt; see the notes after the results.", "structure": {"cell": {"a": 4.298, "b": 4.442, "c": 11.536}, "sites": [["La", "1a", 0, 0, 0], ["La", "1b", 0, 0.5, 0.4952], ["La", "1c", 0.5, 0, 0.2769], ["La", "1d", 0.5, 0.5, 0.7731], ["Au", "1a", 0, 0, 0.7169], ["Ge", "1b", 0, 0.5, 0.214], ["Ge", "1c", 0.5, 0, 0.5595], ["Ge", "1d", 0.5, 0.5, 0.0594]], "relaxed_in": "r²SCAN", "starting_structure": "a calculated one from the Alexandria database"}, "values": {"mean_charges_e": {"La": 1.36, "Au": -1.5, "Ge": -1.32}, "charges_of_unlike_sites_e": {"La1": 1.37, "La2": 1.34, "La3": 1.29, "La4": 1.45, "Ge1": -1.29, "Ge2": -1.36, "Ge3": -1.3}, "mean_basin_volumes_Å3": {"La": 25.1, "Au": 31.6, "Ge": 29.4}}, "ground_state": {"method": "r²SCAN", "program": "our DFT code", "energy_above_hull_meV_per_atom": 66, "magnetic_order": "ferromagnetic", "kind_of_order_is_decided_in_this_method": false}, "notes_on_the_results": {"notes": ["The remaining notes are on the crystal's structure and ground state.", "The magnetic order is undecided, since a rougher run with opposed spins, which are slight within the atomic spheres, ended near or below parallel spins and wasn't followed up."]}, "run_times": {"this_property": ["Our DFT code, r²SCAN single point with Bader charges (8 atoms, 384 k-points, spin-polarised): 77 s on 16 vCPUs (AMD EPYC)."]}}